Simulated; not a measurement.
{"formula": "Cs2HfBi2", "space_group": "Ibam", "property": "Bader charges", "method": {"name": "r²SCAN+rVV10, with Bader's analysis of the density", "program": "our DFT code", "known_error": "In our tests on over 100 crystals, our DFT code's and VASP's mean charges of an element differed by 0.01 e in the median, and by about 0.3 e at most, in perchlorates, where our DFT code's match a calculation with all the electrons."}, "notes": ["A Bader charge is not an oxidation state: in a salt it's usually smaller, and in an alloy it also counts how the atoms share the space.", "Our own script averages the atoms' charges, and gives any maximum of the density on a bond between two like atoms of a non-metal or metalloid to those atoms.", "The values leave out spin–orbit coupling.", "The remaining notes are on the crystal's structure and ground state.", "The ground state's two gaps alone don't show whether spin–orbit coupling has inverted the bands.", "Without spin–orbit coupling, the gap in r²SCAN+rVV10 of a compound of Pb, Bi or Po can be far wider than the real one, as it is in PbTe and Bi₂Te₃."], "structure": {"cell": {"a": 8.337, "b": 15.682, "c": 7.301}, "sites": [["Cs", "8j", 0.1512, 0.3497, 0], ["Hf", "4a", 0, 0, 0.25], ["Bi", "8j", 0.1838, 0.1018, 0]], "relaxed_in": "r²SCAN+rVV10", "starting_structure": "a guess, made by putting other elements into another crystal's structure, and relaxing or resizing it with learned potentials"}, "values": {"mean_charges_e": {"Cs": 0.72, "Hf": 1.46, "Bi": -1.45}, "mean_basin_volumes_Å3": {"Cs": 44.9, "Hf": 20.4, "Bi": 62.9}}, "ground_state": {"method": "r²SCAN+rVV10", "program": "our DFT code", "energy_above_hull_meV_per_atom": 0, "magnetic_order": "none"}, "run_times": {"this_property": ["Our DFT code, r²SCAN+rVV10 single point with Bader charges (10 atoms, 75 k-points): 61 s on 4 vCPUs (Intel Xeon)."]}}